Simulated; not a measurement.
{"formula": "CsYCdTe3", "space_group": "Cmcm", "property": "electric field gradients and quadrupole couplings", "method": {"name": "r²SCAN+rVV10", "program": "dft", "known_error": "In our tests on 74 crystals, 83 quadrupole couplings of various elements lay typically 10% from the measured ones, and within 25% four times in five, though small ones can be far off."}, "notes": ["The gradients are for atoms at rest. Vzz is the tensor's principal value of largest size. A coupling is the size of eQVzz/h, for the isotope's tabulated quadrupole moment Q (Stone, IAEA, INDC(NDS)-0833, 2021). A site's number counts its element's sites in the structure's order.", "Spin–orbit coupling is left out, which can move the gradients at and beside Te. In our tests it moved some heavy elements' by next to nothing, and Bi's in Bi₂Se₃ by over half.", "The remaining notes are on the crystal's structure and ground state.", "The gap in r²SCAN+rVV10 is typically 20 to 30% too narrow, by our tests.", "With spin–orbit coupling a gap in r²SCAN+rVV10 is usually too narrow, so it needn't be nearer the real one than the gap without."], "caution": "Some of these results are doubtful; see the notes after them.", "structure": {"cell": {"a": 4.499, "b": 16.714, "c": 11.791}, "sites": [["Cs", "4c", 0, 0.2514, 0.25], ["Y", "4a", 0, 0, 0], ["Cd", "4c", 0, 0.5411, 0.25], ["Te", "4c", 0, 0.9358, 0.25], ["Te", "8f", 0, 0.3751, 0.5455]], "relaxed_in": "r²SCAN+rVV10", "starting_structure": "a calculated one, made by putting other elements into a structure from the Materials Project or the Crystallography Open Database and relaxing it with the learned potential PET-OMat"}, "values": {"sites": {"Cs": {"Vzz_1e21_V_per_m2": 3.1, "asymmetry": 0.23, "Vzz_axis": "along a", "isotope": "133Cs", "quadrupole_coupling_size_MHz": 0.257, "highest_NQR_line_MHz": 0.055}, "Y": {"Vzz_1e21_V_per_m2": 3.69, "asymmetry": 0.08}, "Cd": {"Vzz_1e21_V_per_m2": -5.03, "asymmetry": 0.41}, "Te1": {"Vzz_1e21_V_per_m2": -10.9, "asymmetry": 0.99}, "Te2": {"Vzz_1e21_V_per_m2": 23.1, "asymmetry": 0.14}}}, "ground_state": {"method": "r²SCAN+rVV10", "program": "dft", "energy_above_hull_meV_per_atom": 0, "magnetic_order": "none"}, "notes_on_the_results": {"notes": ["Where the asymmetry is near 1, Vzz's sign and axis say little."]}, "run_times": {"this_property": ["r²SCAN+rVV10 single point with electric field gradients (12 atoms, 120 k-points): 13 s on 16 vCPUs (Intel Xeon)."]}}